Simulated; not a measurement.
{"formula": "Tl2ZnI4", "space_group": "P2_1", "property": "effective masses", "method": {"name": "r²SCAN+rVV10 without spin–orbit coupling or phonons, as the bare bands' conductivity masses, averaged over each edge's carriers at 300 K", "program": "The DFT code and BoltzTraP2 26.3.1", "known_error": "Without spin–orbit coupling, masses in compounds of Tl, Pb, Bi, Po or At can be far off, and in our tests on two lead chalcogenides were about four times the measured ones or more."}, "notes": ["A carrier's mass is the harmonic mean over directions.", "The distance to the next band is the least at one k-point, among the states within 0.1 eV of the edge.", "Spin–orbit coupling on its heavy atoms can change the masses markedly.", "Coordinates of k are in the reciprocal axes of the conventional cell.", "The remaining notes are on the crystal's structure and ground state.", "Without spin–orbit coupling, the gap in r²SCAN+rVV10 of a halide of Tl or Pb is typically about 10% too narrow.", "With spin–orbit coupling a gap in r²SCAN+rVV10 is usually too narrow, so it needn't be nearer the real one than the gap without."], "caution": "Some of these results are doubtful; see the notes after them.", "structure": {"cell": {"a": 7.706, "b": 8.009, "c": 9.214, "beta": 107.61}, "sites": [["Tl", "2a", 0.2321, 0, 0.0566], ["Tl", "2a", 0.2506, 0.9899, 0.5647], ["Zn", "2a", 0.2159, 0.5452, 0.8005], ["I", "2a", 0.0243, 0.2712, 0.7487], ["I", "2a", 0.0345, 0.2799, 0.2679], ["I", "2a", 0.4044, 0.576, 0.0864], ["I", "2a", 0.4123, 0.5689, 0.615]], "relaxed_in": "r²SCAN+rVV10", "starting_structure": "a measured one from the Crystallography Open Database"}, "values": {"electron_mass_mₑ": 0.76, "electron_masses_by_direction_mₑ": {"at 16° from the normal to the ab plane": 0.6, "along b": 0.85, "at 16° from a": 0.92}, "electron_density_of_states_mass_mₑ": 1.3, "effective_density_of_conduction_states_at_300_K_per_cm3": 3.7e+19, "conduction_bottom_at": "Γ", "distance_to_the_next_conduction_band_eV": 0.02, "hole_mass_mₑ": 1.3, "hole_masses_by_direction_mₑ": {"at 6° from the normal to the ab plane": 0.76, "at 6° from a": 1.8, "along b": 2.3}, "hole_density_of_states_mass_mₑ": 3.0, "effective_density_of_valence_states_at_300_K_per_cm3": 1.3e+20, "valence_top_at": "near k = (0.17, 0.08, 0.39)", "distance_to_the_next_valence_band_eV": 0.03}, "ground_state": {"method": "r²SCAN+rVV10", "program": "dft", "energy_above_hull_meV_per_atom": 1, "magnetic_order": "none"}, "notes_on_the_results": {"notes": ["HSE06 puts the conduction bottom at zone-boundary point k = (0.5, 0, 0), so the electrons' masses may differ from these.", "HSE06 puts the valence top at zone-boundary point k = (0.5, 0, 0), so the holes' masses may differ from these."]}, "run_times": {"this_property": ["r²SCAN+rVV10 single point with band energies, 6 runs (14 atoms, 3×3×3 k-mesh): from 22 s (bands at 33 k-points) to 84 s (bands at 320 k-points) on 16 vCPUs (AMD EPYC), summing to 5.8 min.", "r²SCAN+rVV10 single point with band energies (14 atoms, 3×3×3 k-mesh, bands at 2 k-points): 26 s on 4 vCPUs (AMD EPYC).", "BoltzTraP2, band interpolation and Boltzmann transport (14 atoms, 8 bands, 749 irreducible k-points): 22 s on 4 vCPUs (AMD EPYC).", "Together these used 96 vCPU-minutes."]}}